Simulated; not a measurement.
{"formula": "WOBr4", "space_group": "I4", "property": "piezoelectric response", "method": {"name": "r²SCAN+rVV10, from the Berry phases and stresses of strained cells, the Born charges and the vibrations at Γ, at 0 K, with the response to a field in r²SCAN", "program": "dft", "known_error": "In our tests of r²SCAN on three crystals like wurtzite, d₃₃ was 2 to 20% from the measured one, and a soft crystal's coefficients, or those whose electrons' and atoms' parts largely cancel, can be much further off."}, "notes": ["The coefficients are the independent ones of one domain, in Voigt's notation, with x along a and y in the plane of a and b. e is for a held strain, and d for a free crystal. Both change sign in the inverted crystal.", "The values leave out spin–orbit coupling.", "The remaining notes are on the crystal's structure and ground state.", "The gap of a halide in r²SCAN+rVV10 is typically 25 to 35% too narrow, by our tests.", "With spin–orbit coupling a gap in r²SCAN+rVV10 is usually too narrow, so it needn't be nearer the real one than the gap without."], "values": {"largest_longitudinal_e_C_per_m2": 2.06, "largest_longitudinal_d_pC_per_N": 28.3, "largest_shear_d_pC_per_N": 26.8, "size_of_hydrostatic_d_pC_per_N": 12.9, "largest_longitudinal_g_mV_m_per_N": 217, "largest_thickness_coupling_k2_percent": 43.0, "largest_shear_thickness_coupling_k2_percent": 7.1, "largest_clamped_film_e31f_C_per_m2": 0.31, "largest_harvesting_figure_GPa": 1.1, "e_C_per_m2": {"e14": 0.0, "e15": 0.05, "e31": 0.0, "e33": 2.06}, "d_pC_per_N": {"d14": -0.3, "d15": 4.9, "d31": -7.7, "d33": 28.3}, "elastic_constants_GPa": {"C11": 21.5, "C12": 11.8, "C13": 9.0, "C33": 77.6, "C44": 9.6, "C66": 16.4, "C16": 2.0}}, "structure": {"cell": {"a": 9.03, "c": 3.85}, "sites": [["W", "2a", 0, 0, 0], ["O", "2a", 0, 0, 0.4557], ["Br", "8c", 0.0715, 0.7388, 0.9377]], "relaxed_in": "r²SCAN+rVV10", "starting_structure": "a calculated one from the Materials Project"}, "ground_state": {"method": "r²SCAN+rVV10", "program": "dft", "energy_above_hull_meV_per_atom": 0, "magnetic_order": "none"}, "notes_on_the_results": {"notes": ["The longitudinal e is largest in size along c, at +2.06 C/m². Of that, +0.02 comes from the electrons with the atoms held, and +2.04 from the atoms' shifts, to which the vibration at 734 cm⁻¹ (95% O, by kinetic energy) gives +1.35.", "A plate's most nearly longitudinal thickness vibration has a coupling k² of up to 43.0%, with the plate's normal along c. Along it, the static permittivity with the cell held is 8.2, and the stiffness against stretching is 78 GPa. A shear thickness vibration's k² is up to 7.1%, with the normal along (x, y, z) = (0.68, 0.57, 0.46). Its motion is along (x, y, z) = (−0.51, −0.43, 0.74), with an e of 0.34 C/m² in size and a stiffness at zero field of 18.4 GPa. The static permittivity along that normal is 9.1.", "In a film that its substrate holds in the plane, the transverse coefficient e₃₁,f, which is the charge on its faces for a stretch in the plane, is up to 0.31 C/m² in size, with the film's normal along (x, y, z) = (0.95, 0.00, 0.33). With that normal, e₃₁,f is +0.31 C/m² for a stretch along (x, y, z) = (−0.33, −0.01, 0.95), against 0.00 for one across that. Of the +0.31, −0.18 comes from the electrons with the atoms held, and +0.49 from the atoms' shifts, to which the vibration at 734 cm⁻¹ (95% O, by kinetic energy) gives +0.25. The harvesting figure e₃₁,f²/ε is up to 1.1 GPa, with the normal along any direction 71° from c, where the film's relative permittivity is 9.8.", "In size, the largest longitudinal d is 28.3 pC/N, along c. The largest voltage coefficient g of a plate with electrodes on its faces, which is d over the free crystal's permittivity, both along its normal, is 217 mV m/N, along c. The largest shear coefficient of any cut is 26.8 pC/N in size, with the field along any direction 37° from c, and the shear in a plane that contains the field. The hydrostatic coefficient, which is the polarisation that an equal pressure on all sides gives, is 12.9 pC/N in size. For a field along the polar axis, in whichever sense gives the larger result, the least of the three principal strain coefficients is −7.7 pC/N."]}, "run_times": {"this_property": ["r²SCAN+rVV10 finite-difference Γ-point phonons with their ground state (6 atoms, 160 k-points): 21 s on 16 vCPUs (AMD EPYC).", "r²SCAN DFPT permittivity and Born charges with their ground state (6 atoms, 160 k-points, further k-points of its own for the field's response): 9 s on 16 vCPUs (AMD EPYC).", "r²SCAN+rVV10 single point with Berry-phase polarisation (6 atoms, 9×9×9 k-mesh): 27 s on 4 vCPUs (Intel Xeon).", "r²SCAN+rVV10 single point with Berry-phase polarisation, 4 runs (6 atoms, 9×9×9 k-mesh): 8 to 40 s each on 16 vCPUs, summing to 78 s.", "Together these used 31 vCPU-minutes."]}}